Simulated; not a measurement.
{"formula": "NaNi(SO4)2", "space_group": "P-3", "property": "effective masses", "method": {"name": "r²SCAN+U without spin–orbit coupling or phonons, as the bare bands' conductivity masses, averaged over each edge's carriers at 300 K", "program": "The DFT code and BoltzTraP2 26.3.1"}, "notes": ["A carrier's mass is the harmonic mean over directions.", "The distance to the next band is the least at one k-point, among the states within 0.1 eV of the edge.", "The masses are averaged over magnetic domains.", "The moments are held in their order, which a real crystal may have lost at 300 K. Another order, even of nearly the same energy, can halve or double a heavy mass.", "These masses can depend strongly on the U, and with the same U two codes differed by a quarter in one of our tests. Real carriers in such a crystal may hop as small polarons, which are left out.", "The remaining notes are on the crystal's structure and ground state.", "In our tests on oxides, the gap in r²SCAN with a U missed measured ones by 0.5 eV on average, and was about as often too wide as too narrow.", "r²SCAN+U can choose the wrong magnetic order, or give one to a crystal that really has none."], "caution": "Some of these results are doubtful; see the notes after them.", "structure": {"cell": {"a": 4.712, "c": 7.34}, "sites": [["Na", "1a", 0, 0, 0], ["Ni", "1b", 0, 0, 0.5], ["S", "2d", "1/3", "2/3", 0.2689], ["O", "2d", "1/3", "2/3", 0.0707], ["O", "6g", 0.0507, 0.3541, 0.3338]], "relaxed_in": "r²SCAN+U (U = 2.4 eV on Ni)", "starting_structure": "a calculated one from the Alexandria database"}, "values": {"electron_mass_mₑ": 3.5, "electron_masses_by_direction_mₑ": {"in the ab plane": 4.4, "along c": 2.4}, "electron_density_of_states_mass_mₑ": 6.2, "effective_density_of_conduction_states_at_300_K_per_cm3": 3.9e+20, "distance_to_the_next_conduction_band_of_its_spin_eV": 3.1, "hole_mass_mₑ": 5.8, "hole_masses_by_direction_mₑ": {"in the ab plane": 5.5, "along c": 6.5}, "hole_density_of_states_mass_mₑ": 7.1, "effective_density_of_valence_states_at_300_K_per_cm3": 4.7e+20, "distance_to_the_next_valence_band_of_its_spin_eV": 0.09}, "ground_state": {"method": "r²SCAN+U", "program": "dft", "energy_above_hull_meV_per_atom": 86, "magnetic_order": "antiferromagnetic"}, "notes_on_the_results": {"notes": ["The gap of these bands, 0.22 eV, is well under HSE06's, 1.15, but HSE06 can overstate the gaps of such compounds, so either may be the nearer.", "The real crystal may be a metal, without these band edges.", "The magnetic cell is twice as large as the crystal's primitive cell. That folds the bands, so the next band can be the same one, brought from another wavevector.", "The remaining notes are on the crystal's structure and ground state.", "A distortion to a lower symmetry strains the crystal by up to 2.1% and shifts atoms by up to 0.07 Å, which is averaged out in the structure that is given."], "on_the_method": {"known_error": "We have no test on magnets or on bands as narrow as its electrons' and holes', whose masses depend strongly on the functional and the U, and whose real carriers often hop as small polarons."}}, "run_times": {"this_property": ["r²SCAN+U single point with band energies, 5 runs (24 atoms, 160 k-points, spin-polarised): from 46 s (bands at 101 k-points) to 99 s (bands at 320 k-points) on 16 vCPUs (Intel Xeon), summing to 5.3 min.", "BoltzTraP2, band interpolation and Boltzmann transport (24 atoms, 14 bands, 630 irreducible k-points): 10 s on 4 vCPUs (AMD EPYC).", "Together these used 86 vCPU-minutes."]}}